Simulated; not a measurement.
{"formula": "LiCuF2", "space_group": "R-3m", "property": "effective masses", "method": {"name": "r²SCAN without spin–orbit coupling or phonons, as the bare bands' conductivity masses, averaged over each edge's carriers at 300 K", "program": "The DFT code and BoltzTraP2 26.3.1", "known_error": "In our tests against HSE06 with spin–orbit coupling, r²SCAN's mean masses were 8% off for the electrons of 12 semiconductors and 13% off for the holes of nine, which were mostly too light."}, "notes": ["A carrier's mass is the harmonic mean over directions.", "The distance to the next band is the least at one k-point, among the states within 0.1 eV of the edge.", "Coordinates of k are in the reciprocal axes of the conventional cell.", "The remaining notes are on the crystal's structure and ground state.", "r²SCAN puts Cu's and Ag's filled d levels too high, so such a compound's gap is typically 1 to 2 eV too narrow, and can close."], "caution": "Some of these results are doubtful; see the notes after them.", "structure": {"cell": {"a": 2.873, "c": 17.393}, "sites": [["Li", "3a", 0, 0, 0], ["Cu", "3b", 0, 0, 0.5], ["F", "6c", 0, 0, 0.3952]], "relaxed_in": "r²SCAN", "starting_structure": "a calculated one from the Materials Project"}, "values": {"electron_mass_mₑ": 1.6, "electron_masses_by_direction_mₑ": {"in the ab plane": 3.6, "along c": 0.73}, "electron_density_of_states_mass_mₑ": 2.1, "effective_density_of_conduction_states_at_300_K_per_cm3": 7.5e+19, "conduction_bottom_at": "Γ", "distance_to_the_next_conduction_band_eV": 4.86, "hole_mass_mₑ": 2.4, "hole_masses_by_direction_mₑ": {"in the ab plane": 1.7, "along c": 12}, "hole_density_of_states_mass_mₑ": 13, "effective_density_of_valence_states_at_300_K_per_cm3": 1.1e+21, "valence_top_at": "zone-boundary point k = (0, 0.5, 1)", "distance_to_the_next_valence_band_eV": 0.87}, "ground_state": {"method": "r²SCAN", "program": "dft", "energy_above_hull_meV_per_atom": 51, "magnetic_order": "none"}, "notes_on_the_results": {"notes": ["HSE06 puts the valence top near k = (0.25, 0.38, 1), so the holes' masses may differ from these."]}, "run_times": {"this_property": ["r²SCAN single point with band energies, 5 runs (4 atoms, 256 k-points): from 8 s (bands at 144 k-points) to 10 s (bands at 320 k-points) on 4 vCPUs (Intel Xeon), summing to 42 s.", "BoltzTraP2, band interpolation and Boltzmann transport (4 atoms, 2 bands, 661 irreducible k-points): 15 s on 4 vCPUs (AMD EPYC).", "Together these used 3.8 vCPU-minutes."]}}